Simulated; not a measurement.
{"film": "borosilicate glass with four B to 15 Si", "guest": "Sb", "charge": "0", "method": "Plane-wave PAW DFT in our DFT code, at Γ, in fixed periodic cells with one added atom of the guest. Many starts were proposed by a learned potential, and r²SCAN found every structure here, with a cutoff of 330 eV, coarse grids and a held total spin. Energies are single points at those structures, with a free spin and the program's search for lower electronic states, in r²SCAN, r²SCAN+rVV10 and PBEsol at 570 eV, and in HSE06 and DD-PBE0 at 510 eV. (The cutoffs are smooth, and the program's warnings quote their upper ends, 10% higher.) Another method may prefer another site, spin or path than r²SCAN's. DD-PBE0 is PBE0 with 1/ε∞ of exact exchange, here 0.47. A full shell with a wide gap was tested for a magnetic state only in r²SCAN. There is no spin–orbit coupling, and no thermal or zero-point term. A cell's highest filled and lowest empty Kohn–Sham levels are given where they lie at the guest, shifted for its images, which can put them outside the gap.", "cells": "The film is modelled by 5 periodic cells, with no surface, which were chosen from 12 for a low energy and a wide gap. Each was built from chosen groups, with no dangling bond, by Wooten, Winer and Weaire's bond switching on our own rough springs, at a chosen 2.12 g/cm³, so its chemistry is assumed, and a deposited film has more defects. The learned potential PET-MAD-S 1.6 then relaxed each, with or without a brief anneal, and kept whichever of 40 or more local disturbances lowered it, and r²SCAN+rVV10 relaxed it to zero stress. This record uses 2 of them.", "check_against_measurements": "This film and charge haven't been checked. In the method's main check, which it missed, singly charged ions' barriers in SiO₂ and As₂Se₃ were about a quarter too low. Six looser comparisons were from 56% too low to 31% too high, and four disputed or doubtful measurements were missed by factors of 2 to 9.", "known_errors": "Cells' barriers scatter by a median 21% of their mean. A missed chain leaves a barrier too high, and a missed site too low. Searched twice as hard from another seed, 11 barriers under 2.8 eV moved by a mean of 7% (37% at worst). Higher ones are usually too high: 11 moved by a mean of 12% (39% at worst), mostly downwards. The RPA, at r²SCAN's structures, differed from 113 full shells' barriers by a mean of 4%, and VASP's r²SCAN from 14 barriers by 1%. In cells four times as large, 9 barriers at charge +1 moved by a mean of 1.4%, and 3 other saddles weren't found again. Real films have rarer and deeper traps, and other defects, than a few small cells do.", "film_alone": {"atoms_in_a_cell": {"Si": 30, "B": 8, "O": 72}, "density_g_per_cm3": 2.11, "r²SCAN_permittivity_at_Γ_as_a_median_of_three_cells": {"static": 3.62, "optical": 2.11}, "gap_at_Γ_eV": {"r²SCAN": 6.36, "r²SCAN+rVV10": 6.22, "PBEsol": 5.68, "HSE06": 7.48, "DD-PBE0": 10.54}}, "definitions": "A cell's barrier is the highest top on the lowest chain of hops found that takes the guest from its lowest site to a site at least 10 Å away, and counts from the lowest site. The search, in r²SCAN, pulled the guest from the low sites in many directions, ran elastic bands between some of them, converged the saddles that mattered, and relaxed to both sides of each. The other methods were run only at the first site and r²SCAN's one or two highest tops, so they can miss their own highest. It's that atom's own barrier, with no field and no other defect. The charge is the whole cell's, and the barrier has no correction for its images. The film's strain energy is that of its atoms as they stand, with the guest taken away, over the untouched film. Its lasting change compares the last site with the first, each emptied and relaxed. Two of the film's atoms count as bonded up to 0.33 Å over their covalent radii's sum, unless both are Si, Ge, B or P and they share two or more N, O or C neighbours. A bond is listed as broken or made only if their distance also changes by over 0.5 Å, and a metal's contacts with metals, Si or Ge aren't listed.", "this_charge's_mean_energy_over_the_stablest_at_mid-gap_eV": {"r²SCAN": 0.0, "HSE06": 0.0}, "mean_barrier_eV": {"r²SCAN": 1.91, "r²SCAN+rVV10": 1.85, "PBEsol": 1.56, "HSE06": 2.02, "DD-PBE0": 1.96}, "methods_spread_percent_of_r²SCAN's": 24, "methods_agree_on_the_cells'_order": true, "rates": {"about": "log₁₀ of the rate a second of such a move, from each method's mean barrier, with an assumed prefactor of 10¹³ a second, no field, and the film and the charge unchanged. An error of 0.2 eV is 1.5 powers of ten at 400 °C.", "100 °C": {"r²SCAN": -12.8, "r²SCAN+rVV10": -12.0, "PBEsol": -8.1, "HSE06": -14.3, "DD-PBE0": -13.5, "r²SCAN's_slowest_and_fastest_cells": [-18.9, -6.6]}, "400 °C": {"r²SCAN": -1.3, "r²SCAN+rVV10": -0.9, "PBEsol": 1.3, "HSE06": -2.1, "DD-PBE0": -1.7, "r²SCAN's_slowest_and_fastest_cells": [-4.7, 2.1]}}, "by_cell": {"cell 1": {"search": "111 pulls and 3 bands met 7 sites and 3 converged saddles, in 4,018 force calls, until nothing was left to try.", "barrier_eV": {"r²SCAN": 1.45, "r²SCAN+rVV10": 1.41, "PBEsol": 1.2, "HSE06": 1.55, "DD-PBE0": 1.5}, "r²SCAN": {"lowest_site": {"film's_bonds_changed": "none", "neighbours_Å": "none (the nearest is O at 3.60)", "guest's_Bader_charge_e": 0.1, "cell's_moment_μB": 3.0, "guest's_Hirshfeld_moment_μB": 2.58, "highest_filled_level": {"over_the_film's_valence_edge_eV": 2.69, "share_on_the_guest": 0.81}, "lowest_empty_level": {"over_the_film's_valence_edge_eV": 5.08, "share_on_the_guest": 0.78}, "film's_strain_energy_eV": 0.01, "atoms_within_3.6_Å_of_the_guest_xyz": ""}, "highest_top": {"distance_from_the_lowest_site_Å": 5.6, "film's_bonds_changed_since_then": "none", "neighbours_Å": "B 2.81", "guest's_Bader_charge_e": 0.15, "cell's_moment_μB": 3.0, "guest's_Hirshfeld_moment_μB": 2.31, "highest_filled_level": {"over_the_film's_valence_edge_eV": 3.14, "share_on_the_guest": 0.63}, "lowest_empty_level": {"over_the_film's_valence_edge_eV": 4.85, "share_on_the_guest": 0.66}, "film's_strain_energy_eV": 0.69, "atoms_within_3.6_Å_of_the_guest_xyz": "B 0.41 -1.80 2.12; O -0.88 0.90 -2.64; O -0.95 -1.78 2.29; O 1.23 -0.84 2.66; O 0.53 2.75 -1.42; O 0.12 -1.66 -2.74; Si -0.82 2.46 -2.20; O 0.99 -2.88 1.52; Si -0.97 -0.57 -3.29; B 1.46 3.12 -0.52; O 0.49 1.84 2.93; O 2.58 2.34 -0.37"}, "hops": [{"top_eV": 1.45, "neighbours_at_the_top_Å": "B 2.81", "next_site_eV": 0.41, "neighbours_there_Å": "none (the nearest is O at 3.24)", "guest_moves_Å": 7.8, "film's_largest_move_Å": 0.4, "lesser_sites_passed": 1}, {"top_eV": 0.84, "neighbours_at_the_top_Å": "none (the nearest is O at 2.84)", "next_site_eV": 0.49, "neighbours_there_Å": "none (the nearest is O at 3.13)", "guest_moves_Å": 5.2, "film's_largest_move_Å": 0.6}], "film's_bonds_changed_at_the_end": "none", "lasting_change_in_the_film_eV": 0.0}}, "cell 2": {"search": "127 pulls and 3 bands met 14 sites and 10 converged saddles, in 5,678 force calls, of which the last 4,228 gained little or nothing.", "barrier_eV": {"r²SCAN": 2.36, "r²SCAN+rVV10": 2.28, "PBEsol": 1.93, "HSE06": 2.49, "DD-PBE0": 2.42}, "r²SCAN": {"lowest_site": {"film's_bonds_changed": "none", "neighbours_Å": "none (the nearest is O at 3.52)", "guest's_Bader_charge_e": 0.08, "cell's_moment_μB": 3.0, "guest's_Hirshfeld_moment_μB": 2.66, "highest_filled_level": {"over_the_film's_valence_edge_eV": 2.52, "share_on_the_guest": 0.84}, "lowest_empty_level": {"over_the_film's_valence_edge_eV": 4.87, "share_on_the_guest": 0.81}, "film's_strain_energy_eV": 0.01, "atoms_within_3.6_Å_of_the_guest_xyz": "O -0.55 -3.47 0.02"}, "highest_top": {"distance_from_the_lowest_site_Å": 9.2, "film's_bonds_changed_since_then": "none", "neighbours_Å": "none (the nearest is O at 2.82)", "guest's_Bader_charge_e": 0.16, "cell's_moment_μB": 3.0, "guest's_Hirshfeld_moment_μB": 2.2, "highest_filled_level": {"over_the_film's_valence_edge_eV": 3.47, "share_on_the_guest": 0.6}, "lowest_empty_level": {"over_the_film's_valence_edge_eV": 5.0, "share_on_the_guest": 0.74}, "film's_strain_energy_eV": 1.08, "atoms_within_3.6_Å_of_the_guest_xyz": "O 1.71 -1.57 -1.61; B 0.86 -1.01 -2.52; O -0.23 1.41 2.53; O -2.55 1.02 1.07; O -2.56 0.41 -1.53; O 0.98 0.28 -2.94; O 2.10 -2.23 1.01; Si -2.84 1.54 -0.43; O 1.94 -0.18 2.68; Si -1.84 1.43 2.47; Si 2.73 -1.98 -0.44; Si 1.30 1.26 3.04; O -1.96 2.88 -0.68"}, "hops": [{"top_eV": 0.95, "neighbours_at_the_top_Å": "none (the nearest is O at 2.98)", "next_site_eV": 0.65, "neighbours_there_Å": "none (the nearest is O at 3.06)", "guest_moves_Å": 4.2, "film's_largest_move_Å": 0.5}, {"top_eV": 1.28, "neighbours_at_the_top_Å": "none (the nearest is O at 3.02)", "next_site_eV": 0.98, "neighbours_there_Å": "none (the nearest is O at 3.02)", "guest_moves_Å": 3.9, "film's_largest_move_Å": 1.0}, {"top_eV": 2.19, "neighbours_at_the_top_Å": "Si 3.05", "next_site_eV": 1.89, "neighbours_there_Å": "none (the nearest is O at 2.95)", "guest_moves_Å": 5.8, "film's_largest_move_Å": 0.8, "lesser_sites_passed": 1}, {"top_eV": 2.36, "neighbours_at_the_top_Å": "none (the nearest is O at 2.82)", "next_site_eV": 0.35, "neighbours_there_Å": "none (the nearest is O at 3.32)", "guest_moves_Å": 4.4, "film's_largest_move_Å": 0.7}, {"top_eV": 0.83, "neighbours_at_the_top_Å": "none (the nearest is O at 2.98)", "next_site_eV": 0.79, "neighbours_there_Å": "none (the nearest is O at 2.99)", "guest_moves_Å": 2.4, "film's_largest_move_Å": 0.4}], "film's_bonds_changed_at_the_end": "none", "lasting_change_in_the_film_eV": 0.0}}}, "doubts": ["Some of these results are doubtful; see the notes after them."], "notes_on_the_results": {"doubts": ["At the highest top in cell 2, in r²SCAN+rVV10 and PBEsol, much of the spin lies in the film, away from the guest."]}, "run_times": ["further relaxations at one charge, in r²SCAN at the searches' cutoff, in our DFT code, 2 runs (111 atoms): 189 to 193 s each on one H100.", "a stretch of the search for hops, in r²SCAN at the searches' cutoff, in our DFT code, 2 runs (111 atoms): 726 to 967 s each on one H100.", "single points in r²SCAN, with the search for lower states, in our DFT code, 5 runs (110 to 111 atoms): 113 to 868 s each on 8 vCPUs (AMD EPYC 9755).", "single points in r²SCAN, then r²SCAN+rVV10, then PBEsol, with the search for lower states, in our DFT code, 5 runs (111 atoms): 341 to 635 s each on 8 vCPUs (AMD EPYC 9755).", "single points in HSE06, then DD-PBE0, with the search for lower states, in our DFT code, 5 runs (111 atoms): 29 to 50 s each on one H100.", "relaxations of the film with the guest taken out, in r²SCAN at the searches' cutoff, in our DFT code, 2 runs (110 atoms): 280 to 293 s each on 4 vCPUs (AMD EPYC 9755)."]}